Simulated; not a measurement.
{"formula": "Cu3N", "space_group": "Pm-3m", "property": "the electronic and static permittivities, Born charges and optical vibrations at Γ", "method": {"name": "the dielectric response, starting from the crystal as relaxed in HSEsol", "program": "our DFT code", "run_in": "HSEsol", "as_run": ["Our DFT code calculated the response to a field and the vibrations at Γ by perturbation theory in HSEsol, for the relaxed crystal."], "by_quantity": ["birefringence: HSEsol, of the electrons alone, at long wavelengths; in size", "refractive index: HSEsol, of the electrons alone, at long wavelengths"], "in_general": "Perturbation theory gives the electronic permittivity and, except in most magnets, the Born charges. Where it can't take the ground state's functional, another stands in. Harmonic vibrations give the ions' part. Against measurements, r²SCAN's electronic permittivity was typically 5% off (HSE06's 2%), at worst 31% high or 66% low, and the top frequency 3%. Across 120 crystals, r²SCAN's static permittivity was typically 4% off below 20, and 21% above. Our DFT code gives the electrons' response and force constants. A repeat uses VASP. Our own scripts take slopes where runs give only forces or Berry phases, impose symmetry and sum rules, find the modes, and apply Gonze and Lee's formulas."}, "notes": ["Our DFT code calculated the response to a field and the vibrations at Γ by perturbation theory in HSEsol, for the relaxed crystal."], "structure": {"cell": {"a": 3.775}, "sites": [["Cu", "3c", 0, 0.5, 0.5], ["N", "1b", 0.5, 0.5, 0.5]], "relaxed_in": "HSEsol", "starting_structure": "a measured one from the Crystallography Open Database"}, "values": {"electronic_permittivity": 8.66, "static_permittivity": 9.0, "refractive_index": 2.943, "birefringence": 0, "lowest_optical_vibration_at_Γ_in_cm⁻¹": 108, "highest_vibration_at_Γ_without_the_longitudinal_shift_in_cm⁻¹": 692, "highest_vibration_at_Γ_with_the_longitudinal_shift_in_cm⁻¹": 705}, "notes_on_the_results": {"notes": ["Electronic permittivity ε∞, with the ions held: 8.66. Well below the gap and above the vibrations, the mean gives a refractive index of 2.943.", "Born charges in e, as means over directions: Cu +0.48 (principal values +0.02, +0.02 and +1.38), N −1.43.", "Static permittivity, with the ions free and the cell held: 9.00. Of the 0.34 that the ions add to the mean, 0.34 comes from the vibration at 692 cm⁻¹ (kinetic energy 84% N and 16% Cu). The polar vibrations' mean frequency, weighted by what each adds and taken over inverse squares, is 692 cm⁻¹.", "Optical vibrations at Γ, without the longitudinal shift, in cm⁻¹: 108 (×3), 179* (×3), 692* (×3). Those marked * are infrared-active. The lowest one's kinetic energy is 100% Cu, and the highest one's 84% N and 16% Cu. With the field that a long polar wave brings, the highest frequency in any direction is 705 cm⁻¹."]}, "run_times": {"this_calculation": ["Our DFT code, HSEsol DFPT Γ-point phonons with their ground state (4 atoms, 686 k-points): 2.9 min on 16 vCPUs (AMD EPYC).", "Our DFT code, HSEsol single point (4 atoms, 128 k-points): 6 s on 16 vCPUs (AMD EPYC).", "Our DFT code, HSEsol DFPT permittivity and Born charges with their ground state (4 atoms, 128 k-points, 360-point non-uniform k-mesh for the field's response in a reduced basis, 4×4×4 k-mesh for the exact exchange in that response): 2.7 min on 16 vCPUs (Intel Xeon).", "Together these used 92 vCPU-minutes."]}}